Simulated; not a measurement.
{"formula": "Na4Mg3H10", "space_group": "I4/mmm", "property": "spin–orbit splittings at the band edges", "method": {"name": "r²SCAN with spin–orbit coupling", "program": "dft", "known_error": "In our tests on 11 semiconductors with no atom heavier than tellurium, r²SCAN's split-off energies were typically 5% under the measured ones (in Carrier and Wei, arXiv:cond-mat/0403409), while its gaps are usually too narrow, and its spin splittings have had only one test against measurement (Sakano et al., arXiv:1205.3005)."}, "notes": ["The bands, and so the gap, were made self-consistent with spin–orbit coupling, with no atom moved.", "The crystal has an inversion, which with time reversal keeps every level twofold, so no band's spins are split.", "Coordinates of k are in the reciprocal axes of the conventional cell.", "The remaining notes are on the crystal's structure and ground state.", "The gap in r²SCAN is typically 20 to 30% too narrow, by our tests."], "structure": {"cell": {"a": 3.81, "c": 27.282}, "sites": [["Na", "4e", 0, 0, 0.2951], ["Na", "4e", 0, 0, 0.4303], ["Mg", "2a", 0, 0, 0], ["Mg", "4e", 0, 0, 0.1413], ["H", "4c", 0, 0.5, 0], ["H", "4e", 0, 0, 0.0704], ["H", "4e", 0, 0, 0.2129], ["H", "8g", 0, 0.5, 0.1402]], "relaxed_in": "r²SCAN", "starting_structure": "a calculated one from the Alexandria database"}, "values": {"r²SCAN_gap_without_the_coupling_eV": 3.63, "r²SCAN_gap_with_the_coupling_eV": 3.63, "valence_top_at": "Γ", "conduction_bottom_at": "zone-boundary point k = (0.5, 0.5, 0)", "valence_spin_splitting_meV": 0, "valence_spin_splitting_coefficient_α_eV_Å": 0, "conduction_spin_splitting_meV": 0, "conduction_spin_splitting_coefficient_α_eV_Å": 0}, "ground_state": {"method": "r²SCAN", "program": "dft", "energy_above_hull_meV_per_atom": 17, "magnetic_order": "none"}, "notes_on_the_results": {"notes": ["Without the coupling, the valence edge at Γ has three levels within 258 meV. With it, the second pair of levels there lies 168 meV lower than the first, and the third 258 meV lower. The closest fit to one threefold level has a split-off energy of under 1 meV. That doesn't count as a value, since unrelated levels can fit so small an energy by chance.", "Without the coupling, the conduction edge isn't a threefold level that lies clear of the other bands, so it gets no split-off energy."]}, "run_times": {"this_property": ["r²SCAN+SOC single point with band energies (17 atoms, 49 k-points, with a search for the band edges over many further k-points): 7 s on 16 vCPUs (AMD EPYC)."]}}